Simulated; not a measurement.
{"formula": "CuGaTe2", "space_group": "I-42d", "property": "the elastic constants, and the bulk, shear and Young's moduli", "method": {"name": "small strains, starting from the crystal as relaxed in r²SCAN", "program": "VASP 6.6.1", "run_in": "r²SCAN", "as_run": ["VASP strained the relaxed crystal, in r²SCAN."], "in_general": "The cell is strained slightly along each independent direction, its atoms are relaxed, and the elastic constants are read from the stresses, in the ground state's own method and magnetic order. The moduli are Hill's means for a dense polycrystal at 0 K. They say how a perfect crystal gives at first, and nothing of when it yields or breaks. Our DFT code, VASP or ABINIT gives the forces and stresses, and our own scripts fit the constants to them. Outside our DFT code they also relax the atoms, and they correct VASP's stress for its cutoff."}, "notes": ["VASP strained the relaxed crystal, in r²SCAN."], "structure": {"cell": {"a": 6.03, "c": 12.014}, "sites": [["Cu", "4a", 0, 0, 0], ["Ga", "4b", 0, 0, 0.5], ["Te", "8d", 0.2384, 0.25, 0.125]], "relaxed_in": "r²SCAN", "starting_structure": "a calculated one from the Materials Project"}, "values": {"bulk_modulus_in_GPa": 55, "shear_modulus_in_GPa": 28, "Young's_modulus_in_GPa": 72}, "notes_on_the_results": {"notes": ["Elastic constants in GPa (atoms relaxed under strains of about 1%, x along a and y in the plane of a and b): C₁₁ = 79.5, C₁₂ = 42.7, C₁₃ = 43.0, C₃₃ = 79.4, C₄₄ = 37.3, C₆₆ = 37.9.", "A polycrystal, by Hill's mean: bulk modulus 55.1 GPa, shear modulus 28.1 GPa, Young's modulus 72.1 GPa, Poisson's ratio 0.28."]}, "run_times": {"this_calculation": ["The learned potential PET-OMat, finite-difference Hessian to precondition DFT's relaxation, 4 runs (8 atoms): 9 to 10 s each on 4 vCPUs (Intel Xeon), summing to 38 s.", "VASP, r²SCAN relaxation in a fixed cell for the elastic constants, 4 runs (8 atoms, 245 k-points, 3 steps): 8.9 to 11 min each on 16 vCPUs (AMD EPYC), summing to 39 min.", "Together these used 11 vCPU-hours."]}}